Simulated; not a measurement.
{"formula": "AgCu3Se3", "space_group": "R-3", "property": "plasma frequency and Fermi velocity", "method": {"name": "r²SCAN", "program": "The DFT code and BoltzTraP2 26.3.1", "known_error": "In our tests on 28 metals, its plasma frequencies missed the measured ones by 13% in the median and were mostly too high, most of all in the magnets Fe and FeSn, at 1.7 and 2.6 times the measured."}, "notes": ["BoltzTraP2 interpolated the bands from 1074 irreducible k-points. The sums over the Fermi surface are at 300 K, without spin–orbit coupling. The plasma frequency is Drude's, unscreened. All electrons are taken to have one mean free path λ, which isn't calculated. Correlations that make electrons heavier are left out."], "structure": {"cell": {"a": 6.693, "c": 20.649}, "sites": [["Ag", "6c", 0, 0, 0.166], ["Cu", "18f", 0.0013, 0.34, 0.6317], ["Se", "18f", 0.0025, 0.3379, 0.0831]], "relaxed_in": "r²SCAN", "starting_structure": "a calculated one from the Alexandria database"}, "values": {"plasma_frequency_eV": 3.12, "rms_fermi_velocity_1e5_m_per_s": 3.37, "resistivity_times_mean_free_path_1e-16_ohm_m2": 18.7, "lowest_plasma_frequency_eV": 2.34, "highest_plasma_frequency_eV": 3.45, "resistivity_times_mean_free_path_along_best_axis_1e-16_ohm_m2": 16.2, "resistivity_times_mean_free_path_along_worst_axis_1e-16_ohm_m2": 26.9}, "ground_state": {"method": "r²SCAN", "program": "dft", "energy_above_hull_meV_per_atom": 36, "magnetic_order": "none"}, "notes_on_the_results": {"notes": ["The plasma frequency is 3.45 eV in the ab plane and 2.34 along c, with a root mean square of 3.12. On their own k-mesh, these sums have 0.63 states per eV and atom at the Fermi level.", "The resistivity times λ is 16.2 × 10⁻¹⁶ Ω m² in the ab plane and 26.9 along c, with a harmonic mean of 18.7."]}, "run_times": {"this_property": ["r²SCAN single point with band energies, 8 runs (14 atoms, 196 k-points): from 9 s (bands at 56 k-points) to 63 s (bands at 320 k-points) on 16 vCPUs, summing to 4.8 min.", "BoltzTraP2, band interpolation and Boltzmann transport, 4 runs (14 atoms, 6 bands): from 3 s (432 irreducible k-points) to 9 s (1,074 irreducible k-points) on 4 vCPUs (AMD EPYC), summing to 20 s.", "Together these used 78 vCPU-minutes."]}}